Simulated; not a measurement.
{"formula": "ScNiAuIn", "space_group": "F-43m", "property": "relaxed structure and formation energy", "method": {"name": "r²SCAN", "program": "our DFT code", "known_error": "On alloys and other crystals with few anions or none in our tests, it missed measured formation enthalpies by 0.05 eV per atom and volumes by 1.5% on average. Its competing phases and elements may have used any of our builds. Put on one zero, their energies agreed within 0.13 meV per atom in nine of ten, but about one magnetic run in fifty ended in another state."}, "notes": ["A learned potential took the relaxation's first steps, and DFT finished it. No distortion of lower symmetry was looked for, except any that an order of spins or orbitals brings, so the crystal may be unstable against one.", "The values with spin–orbit coupling rest on a further run, with no atom moved. All the others leave it out. In our tests on six compounds, our DFT code and VASP differed by 0.01 eV per atom on average in the coupling's effect on the formation energy.", "The hull is built from a list of measured and predicted phases of these elements, in the same method. Most of those were relaxed by a learned potential and then loosely by DFT, which in a few left the potential's cell as it was.", "In our tests the cohesive energies of 22 transition metals missed by 0.4 eV per atom on average, and a compound carries its elements' errors in proportion.", "The states at the Fermi level are averaged over about 0.1 eV.", "The formation energy is relative to hcp Sc (ferromagnetic in r²SCAN, unlike the real metal; the moments lower that metal by about 40 meV per Sc atom), ferromagnetic fcc Ni, fcc Au and tetragonal In.", "Our list of phases has no other structure of this formula, so none was compared."], "structure": {"cell": {"a": 6.503}, "sites": [["Sc", "4a", 0, 0, 0], ["Ni", "4c", 0.25, 0.25, 0.25], ["Au", "4d", 0.75, 0.75, 0.75], ["In", "4b", 0.5, 0.5, 0.5]], "relaxed_in": "r²SCAN", "before_relaxation": {"source": "a calculated one from the Alexandria database", "space_group": "F-43m", "cell": {"a": 6.571}, "sites": [["Sc", "4a", 0, 0, 0], ["Ni", "4c", 0.25, 0.25, 0.25], ["Au", "4d", 0.75, 0.75, 0.75], ["In", "4b", 0.5, 0.5, 0.5]]}}, "values": {"formation_energy_eV_per_atom": -0.509, "energy_above_hull_meV_per_atom": 101, "cohesive_energy_eV_per_atom": 4.13, "band_gap_eV": 0.0, "states_at_fermi_level_per_eV_per_atom": 0.55, "unenhanced_sommerfeld_coefficient_mJ_per_K2_per_mol_of_atoms": 1.3, "density_g_per_cm3": 10.03, "volume_Å3_per_atom": 17.19, "magnetic_order": "none", "formation_energy_with_spin_orbit_eV_per_atom": -0.524, "band_gap_with_spin_orbit_eV": 0.0, "states_at_fermi_level_with_spin_orbit_per_eV_per_atom": 0.55, "dimensions_of_bonding": 3, "is_polar": false, "nearest_neighbours_Å": {"Ni–In": 2.82, "Sc–Au": 2.82, "Sc–Ni": 2.82}, "neighbours": {"Sc": "4 Ni at 2.82 Å, 4 Au at 2.82 Å and 6 In at 3.25 Å", "Ni": "4 Sc at 2.82 Å, 4 In at 2.82 Å and 6 Au at 3.25 Å", "Au": "4 Sc at 2.82 Å, 4 In at 2.82 Å and 6 Ni at 3.25 Å", "In": "4 Ni at 2.82 Å, 4 Au at 2.82 Å and 6 Sc at 3.25 Å"}, "lowest_mixture_of_other_formulas": [{"formula": "ScAuIn", "space_group": "P-62c", "share_of_atoms": 0.45, "formation_energy_eV_per_atom": -0.748, "structure_is_by_analogy": true}, {"formula": "ScNi4In", "space_group": "F-43m", "share_of_atoms": 0.3, "formation_energy_eV_per_atom": -0.4, "structure_is_from": "the Materials Project"}, {"formula": "ScAu2", "space_group": "I4/mmm", "share_of_atoms": 0.15, "formation_energy_eV_per_atom": -0.874, "structure_is_from": "the Materials Project"}, {"formula": "NiIn", "space_group": "P6/mmm", "share_of_atoms": 0.1, "formation_energy_eV_per_atom": -0.222, "structure_is_from": "the Materials Project"}], "energy_above_that_mixture_meV_per_atom": 101}, "notes_on_the_results": {"notes": ["No lower state came from starting with parallel or opposed spins."]}, "run_times": {"relaxation_and_ground_state": ["The learned potential PET-OMat, first guess at the structure, which DFT may not use (4 atoms): 8 s on 4 vCPUs (AMD EPYC).", "Our DFT code, r²SCAN single point, 7 runs: from 4 s (4 atoms, 5×5×5 k-mesh, spin-polarised) to 20 s (8 atoms, 256 k-points, spin-polarised, light settings) on 4 vCPUs, summing to 71 s.", "Our DFT code, r²SCAN relaxation, 2 runs (4 atoms): 10 s (8×8×8 k-mesh, 5 steps) and 22 s (15×15×15 k-mesh, 4 steps) on 4 vCPUs.", "Our DFT code, r²SCAN single point with band energies (4 atoms, 9×9×9 k-mesh, bands at 108 k-points): 10 s on 4 vCPUs (AMD EPYC).", "Our DFT code, r²SCAN single point with density of states (4 atoms, 2,000 k-points): 8 s on 4 vCPUs (AMD EPYC).", "Our DFT code, r²SCAN+SOC single point with density of states (4 atoms, 2,000 k-points): 13 s on 16 vCPUs (Intel Xeon).", "Together these used 12 vCPU-minutes."]}}